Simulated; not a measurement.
{"formula": "YZnAsO", "space_group": "P4/nmm", "property": "electric field gradients and quadrupole couplings", "method": {"name": "r²SCAN", "program": "dft", "known_error": "In our tests on 74 crystals, 83 quadrupole couplings of various elements lay typically 10% from the measured ones, and within 25% four times in five, though small ones can be far off."}, "notes": ["The gradients are for atoms at rest. Vzz is the tensor's principal value of largest size. A coupling is the size of eQVzz/h, for the isotope's tabulated quadrupole moment Q (Stone, IAEA, INDC(NDS)-0833, 2021).", "The remaining notes are on the crystal's structure and ground state.", "The gap in r²SCAN is typically 20 to 30% too narrow, by our tests."], "structure": {"origin_choice": 2, "cell": {"a": 3.938, "c": 8.879}, "sites": [["Y", "2c", 0.25, 0.25, 0.3782], ["Zn", "2a", 0.75, 0.25, 0], ["As", "2c", 0.25, 0.25, 0.8197], ["O", "2b", 0.75, 0.25, 0.5]], "relaxed_in": "r²SCAN", "starting_structure": "a calculated one from the Materials Project"}, "values": {"sites": {"Y": {"Vzz_1e21_V_per_m2": 8.59, "asymmetry": 0.0}, "Zn": {"Vzz_1e21_V_per_m2": -0.84, "asymmetry": 0.0, "isotope": "67Zn", "quadrupole_coupling_size_MHz": 2.48, "highest_NQR_line_MHz": 0.744}, "As": {"Vzz_1e21_V_per_m2": 1.9, "asymmetry": 0.0, "Vzz_axis": "along c", "isotope": "75As", "quadrupole_coupling_size_MHz": 14.3, "highest_NQR_line_MHz": 7.16}, "O": {"Vzz_1e21_V_per_m2": 0.55, "asymmetry": 0.0, "isotope": "17O", "quadrupole_coupling_size_MHz": 0.339, "highest_NQR_line_MHz": 0.102}}}, "ground_state": {"method": "r²SCAN", "program": "dft", "energy_above_hull_meV_per_atom": 0, "magnetic_order": "none"}, "notes_on_the_results": {"notes": ["By Löwdin's projections, As's p orbital along the axis of Vzz holds 1.49 electrons, and the two across it 1.51 each on average. These counts move charge from anions to cations, so they compare only between sites with like neighbours, and to about 0.03 electron. So small an imbalance says little about the gradient."]}, "run_times": {"this_property": ["r²SCAN single point with electric field gradients (8 atoms, 294 k-points): 8 s on 4 vCPUs (Intel Xeon).", "r²SCAN single point (8 atoms, 294 k-points): 5 s on 4 vCPUs (AMD EPYC).", "Together these used 52 vCPU-seconds."]}}